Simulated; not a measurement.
{"formula": "AgNi2RuO6", "space_group": "R3", "property": "electric field gradients and quadrupole couplings", "method": {"name": "r²SCAN+U (U = 2.4 eV on Ni)", "program": "our DFT code", "known_error": "In our tests on 74 crystals, none a known magnet or with a U, 83 quadrupole couplings lay typically 10% from the measured ones, but small ones can be far off, and in four salts with nearly degenerate d orbitals Fe's Mössbauer splittings were mostly 1.6 to 3 times too large."}, "notes": ["The gradients are for atoms at rest. Vzz is the tensor's principal value of largest size. A coupling is the size of eQVzz/h, for the isotope's tabulated quadrupole moment Q (Stone, IAEA, INDC(NDS)-0833, 2021). A site's number counts its element's sites in the structure's order.", "The gradients are those of the magnetic state, whose order, uneven filling of the orbitals or slight distortion can give a site a gradient or an asymmetry that the structure's symmetry forbids. Where it makes a site's atoms differ, the largest is given. An NQR line leaves out the hyperfine field of that order, which would split it.", "The remaining notes are on the crystal's structure and ground state.", "r²SCAN+U can choose the wrong magnetic order, or give one to a crystal that really has none."], "caution": "Some of these results are doubtful; see the notes after them.", "structure": {"cell": {"a": 5.136, "c": 14.003}, "sites": [["Ag", "3a", 0, 0, 0], ["Ni", "3a", 0, 0, 0.2038], ["Ni", "3a", 0, 0, 0.7073], ["Ru", "3a", 0, 0, 0.5067], ["O", "9b", 0.0023, 0.3485, 0.7778], ["O", "9b", 0.0597, 0.6915, 0.2689]], "relaxed_in": "r²SCAN+U (U = 2.4 eV on Ni)", "starting_structure": "a calculated one from the Alexandria database"}, "values": {"sites": {"Ag": {"Vzz_1e21_V_per_m2": 0.72, "asymmetry": 0.0}, "Ni1": {"Vzz_1e21_V_per_m2": -0.33, "asymmetry": 0.0, "isotope": "61Ni", "quadrupole_coupling_size_MHz": 1.28, "highest_NQR_line_MHz": 0.641}, "Ni2": {"Vzz_1e21_V_per_m2": 0.43, "asymmetry": 0.0, "isotope": "61Ni", "quadrupole_coupling_size_MHz": 1.67, "highest_NQR_line_MHz": 0.834}, "Ru": {"Vzz_1e21_V_per_m2": 2.55, "asymmetry": 0.0, "isotope": "101Ru", "quadrupole_coupling_size_MHz": 28.4, "highest_NQR_line_MHz": 8.51}, "O1": {"Vzz_1e21_V_per_m2": 5.81, "asymmetry": 0.73, "Vzz_axis": "at 22° to its shortest bond (to Ru)", "isotope": "17O", "quadrupole_coupling_size_MHz": 3.6, "highest_NQR_line_MHz": 0.995}, "O2": {"Vzz_1e21_V_per_m2": 6.7, "asymmetry": 0.57, "Vzz_axis": "at 76° to its shortest bond (to Ni)", "isotope": "17O", "quadrupole_coupling_size_MHz": 4.15, "highest_NQR_line_MHz": 1.18}}}, "ground_state": {"method": "r²SCAN+U", "program": "our DFT code", "energy_above_hull_meV_per_atom": 54, "magnetic_order": "ferrimagnetic"}, "notes_on_the_results": {"notes": ["By Löwdin's projections, O1's p orbital along the axis of Vzz holds 1.55 electrons, and the two across it 1.71 each on average; O2's p orbital along the axis of Vzz holds 1.55 electrons, and the two across it 1.72 each on average. These counts move charge from anions to cations, so they compare only between sites with like neighbours, and to about 0.03 electron. In our tests an imbalance of under 0.2 electron followed the gradient poorly.", "The gradient at Ni1 and Ni2 is less sure than the known error says. In our repeats of gradients over 0.3 × 10²¹ V/m² that passed our other checks, our DFT code's and VASP's sizes differed by over a quarter at 17 of 48 sites of Ni and 12 of 44 of Ir, against 4% of all others.", "The remaining notes are on the crystal's structure and ground state.", "The electrons with a U may settle in several states, and this is the lowest that a search found in this cell.", "The crystal has moments on Ag and Ru, which have no U, and in our tests on such compounds the gap in r²SCAN+U was typically a third of HSE06's.", "The ground state leaves out spin–orbit coupling, which is strong on Ru, and can change or remove the moments, and with them the order and any gap."]}, "run_times": {"this_property": ["Our DFT code, r²SCAN+U single point with electric field gradients (10 atoms, 432 k-points, spin-polarised): 32 s on 16 vCPUs (AMD EPYC).", "Our DFT code, r²SCAN+U single point (10 atoms, 432 k-points, spin-polarised): 37 s on 16 vCPUs (AMD EPYC).", "Together these used 18 vCPU-minutes."]}}